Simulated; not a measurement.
{"formula": "Ca4YAu5", "space_group": "P4/mmm", "property": "optical response and colour of a metal", "method": {"name": "r²SCAN", "program": "dft", "known_error": "In our tests on 21 metals, its reflectance near 633 nm missed the measured one by 4 percentage points in the median, but by 19 to 28 in copper, TiN and AuAl₂, and in an earlier test by 38 in VN."}, "notes": ["The spectrum is that of independent particles, without local fields or spin–orbit coupling. The free electrons' damping isn't calculated, but taken as 0.1 eV. The transitions between bands are smeared by 0.1 eV, and their lifetimes, which would smooth peaks and dips, are left out.", "A reflectance is a flat surface's at normal incidence, and the colour is that of its mirror reflection in daylight. They and ε are means over polarisations. The film is free-standing and has that mean ε, and the sunlight is AM1.5G. The sphere is far smaller than the wavelength, and a value for a range is a mean over photon energy. The dip is the lowest clear local minimum from 390 to 750 nm, and its place is only rough.", "r²SCAN puts the filled d bands of Au too high, so any transitions from them begin too low, in a true metal by some tenths of an eV.", "The lowest plasmon is taken as the first energy at which ε₁ rises through zero with an ε₂ under 2, or under 5 if that zero is sharp. The strongest peak of energy loss can lie far higher. Over 8 eV ε₁ often grazes zero, so the plasmon can be many eV wide, and another zero could have counted. Its energy hasn't been tested against measurement."], "structure": {"cell": {"a": 3.604, "c": 18.037}, "sites": [["Ca", "2g", 0, 0, 0.1998], ["Ca", "2g", 0, 0, 0.4001], ["Y", "1a", 0, 0, 0], ["Au", "1d", 0.5, 0.5, 0.5], ["Au", "2h", 0.5, 0.5, 0.0921], ["Au", "2h", 0.5, 0.5, 0.3007]], "relaxed_in": "r²SCAN", "starting_structure": "a calculated one from the Alexandria database"}, "values": {"unscreened_plasma_energy_of_free_electrons_eV": 5.93, "least_unscreened_plasma_energy_over_polarisations_eV": 5.39, "polarisation_of_plasmon_and_onset": "across c", "lowest_plasmon_eV": 10.89, "interband_onset_eV": null, "reflectance_percent": {"450 nm": 42, "550 nm": 38, "633 nm": 66, "650 nm": 70}, "permittivity_at_633_nm": {"ε1": -5.6, "ε2": 4.0}, "dip_in_reflectance": {"wavelength_nm": 520, "reflectance_percent": 31}, "interband_ε2": {"0.5 eV": 48, "0.75 eV": 20, "1 eV": 9.2, "1.25 eV": 5.4, "1.5 eV": 4.4, "2 eV": 3.5, "3 eV": 6.3, "5 eV": 5.8}, "plasmonic_quality_−ε1/ε2_at_633_nm": 1.4, "colour_CIELAB": {"L*": 72, "a*": 22, "b*": 4, "C*": 22}, "sunlight_absorbed_by_an_opaque_piece_percent": 31, "daylight_through_a_10_nm_film_percent": 61, "width_of_hyperbolic_range_eV": 0.0, "absorption_of_a_small_sphere_in_water_um2_per_um3": {"400 to 700 nm": 39, "700 to 1350 nm": 4.6}, "mean_interband_ε2_from_800_to_2500_nm": 15}, "ground_state": {"method": "r²SCAN", "program": "dft", "energy_above_hull_meV_per_atom": 35, "magnetic_order": "none"}, "notes_on_the_results": {"notes": ["The free electrons' plasma energy is 5.93 eV (6.2 across c and 5.4 along c). The plasmon is given for light polarised across c, where the crystal conducts best. That polarisation's ε₁ first rises through zero at 2.39 eV, but with an ε₂ of 5.7 that is too damped to count as a plasmon. The lowest zero that is sharp, or has little loss, is the plasmon at 10.89 eV.", "Up to 8 eV, the mean ε₂ of the transitions between bands has local peaks of 7.8 at 2.7 eV and 5.8 at 5.1 eV. For light polarised across c, the ε₂ of the transitions between bands is already over 1 at 0.3 eV, the lowest energy that is looked at, so no onset is given. A clear window, in which it stays under 1 just above the plasmon, is looked for only where the plasmon lies under 5 eV.", "Between 0.5 and 5 eV, a small sphere of it in water absorbs with its most prominent peak at 2.10 eV, where its cross-section for each volume is 57 μm² per μm³ and ε is −3.6 + 3.6i for the polarisation that absorbs most. The sphere's plasmon needs ε₁ near −3.5 and a small ε₂.", "From 6.88 eV to 7.12 eV, ε₁ is negative for one polarisation and positive for another, and that is the widest of several such stretches. But to count as hyperbolic it has to be larger in size than ε₂ in both, and no such range is 0.05 eV wide. Within that stretch it comes nearest at 7.00 eV, where ε is 0.48 + 3.9i across c and −0.35 + 4.2i along c."]}, "run_times": {"this_property": ["r²SCAN single point with independent-particle optics (10 atoms, 288 k-points, 169 bands, k·p interpolation between the k-points): 2.1 min on 4 vCPUs (AMD EPYC)."]}}